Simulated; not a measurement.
{"material": "Pbcn W₂C(010) on Pnnm CuSe₂(010)", "family": "joints between two conductors", "design": {"substrate": "CuSe2", "film": "W2C", "fit": 1}, "method": "One abrupt interface between two stoichiometric slabs in vacuum, at 0 K, with the film strained to the substrate. Indices are on the axes of each space group's standard setting. Each crystal was relaxed beforehand in r²SCAN+rVV10 in VASP. The learned potential PET-MAD ranked its faces and endings, and with D3 chose the arrangement, and but for magnetic metals and some other magnets set the film's thinning and inner displacements and each slab's far face, which DFT holds as they are. r²SCAN+rVV10 in our DFT code (PAW, 480 eV, dipole correction) relaxed up to 6 Å on each side of the interface, and the same atoms of each slab alone, for up to three pairs of endings. The values are those of the pair with the highest work of separation less the cost of its two cuts, which is the potential's less what the bare slabs gain in DFT.", "check_against_measurements": {"summary": "The works were compared with published values for 30 pairs. The 6 pairs of solid elements, whose values rest on estimated surface energies, were 0.27 J/m² off (root mean square), but the 24 of a metal on a carbide, nitride or boride, mostly measured as liquid drops and then raised by 28% (the median by which the solid metals' calculated surface energies exceed their liquids' measured surface tensions), were 1.3 J/m² too high on average, and their differences hardly beat predicting none (1.15 against 1.26 J/m²). The work functions of 41 faces, nearly all of elements, were 0.31 eV off, and 0.11 eV too low on average. Works between other compounds, and the distance, are unchecked. About a fifth of the library was added after this comparison: most of its magnets, ordered alloys and semimetals, every crystal of over 24 atoms, and those with Pr, Nd or a noble gas.", "properties": {"work of separation": {"bar": "missed, with an error in a change of 1.18 J/m², against a bar of 0.45 and 1.44 for predicting no change", "least_change_taken_as_resolved": "1.45 J/m²"}, "contact potential": {"bar": "missed, with an error in a change of 0.41 eV, against a bar of 0.30 and 0.82 for predicting no change", "least_change_taken_as_resolved": "0.45 eV"}}}, "warnings": ["Nothing tests how far the two crystals would react in time, or whether this interface could be grown. Other faces, endings or oxygen contents can give very different values."], "caution": "Some of these results are doubtful; see the notes after them.", "substrate": {"formula": "CuSe2", "space_group": "Pnnm", "lattice_lengths_A": [5.006, 6.195, 3.737], "face": "(010)", "cells_in_the_ending": 1, "outer_planes_before_relaxing": "Se, Cu at 0.7 Å, Se at 1.4 Å", "on_the_relaxed_bare_face": "each element's outermost atom lies at a depth of 0.0 Å for Se and 0.9 Å for Cu", "bare_work_function_eV": 5.23}, "film": {"formula": "W2C", "space_group": "Pbcn", "lattice_lengths_A": [4.705, 6.063, 5.194], "face": "(010)", "cells_in_the_ending": 1, "outer_planes_before_relaxing": "W₂C, W₂C at 1.6 Å", "on_the_relaxed_bare_face": "each element's outermost atom lies at a depth of 0.0 Å for C and 0.3 Å for W", "note": "The lattice lengths are the unstrained crystal's, and the bare levels the strained film's.", "bare_work_function_eV": 4.77}, "fit": "4 cells of W₂C(010) on 5 of CuSe₂(010), with [001] along [100], in 93.5 Å² and 156 atoms; the film is strained by −0.7% and −3.6% in the plane and +2.0% along its normal", "values": {"work_of_separation_J_per_m2": 2.79, "shortest_distance_across_A": 2.06, "contact_potential_eV": -0.46}, "standard_errors": {}, "definitions": {"work_of_separation_J_per_m2": "The energy to part the interface into two relaxed slabs, with the film still strained.", "shortest_distance_across_A": "The shortest distance between an atom of the substrate and one of the film.", "contact_potential_eV": "The film's work function less the substrate's, on the bare faces that join."}, "search": ["the learned potential PET-MAD, with D3's dispersion, relaxed 32 placings of 2 pairs of endings, and has a work of separation of 2.71 J/m² for this one", "CuSe₂ ends, before relaxing and in one cell of its face, in Se, Cu at 0.7 Å, Se at 1.4 Å", "W₂C ends, before relaxing and in one cell of its face, in W₂C, W₂C at 1.6 Å"], "other_endings": ["in the same DFT with W₂C ending in W₂C, W₂C at 1.5 Å, which ranks 0.29 J/m² behind: contact potential −0.73 eV and work of separation 2.56 J/m², with a bare work function of 4.49 eV for W₂C and C–Cu nearest across (its joined cell's furthest atom, of Cu, moved 1.33 Å; less sure, for a rearranged joined cell)"], "bonding": "shortest distance across 2.06 Å (C–Cu, the film's atom first); contacts within 1.17 times their covalent radii and 0.7 Å of both atoms' shortest: C–Cu 1.1 per nm² at 2.06 Å, W–Se 13.9 per nm² at 2.40–2.69 Å, W–Cu 6.4 per nm² at 2.70–3.20 Å", "structure": {"cell_A": [[0.0, 5.006, 0.0], [-18.686, 0.0, 0.0], [0.0, 0.0, 38.4]], "symbols": "Se Cu Se Se Cu Se Se Cu Se Se Cu Se Se Cu Se Se Cu Se Se Cu Se Se Cu Se Se Cu Se Se Cu Se Se Cu Se Se Cu Se Se Cu Se Se Cu Se Se Cu Se Se Cu Se Se Cu Se Se Cu Se Se Cu Se Se Cu Se C W W W W C C W W W W C C W W W W C C W W W W C C W W W W C C W W W W C C W W W W C C W W W W C C W W W W C C W W W W C C W W W W C C W W W W C C W W W W C C W W W W C C W W W W C C W W W W C", "substrate_atoms": 60, "positions_from_the_learned_potential_A": [[-14.96, 3.91, 7.27], [-13.09, 2.55, 8.18], [-14.95, 0.89, 8.54], [-13.09, 3.47, 10.46], [-14.96, 0.02, 11.09], [-13.08, 1.56, 11.82], [-14.93, 4.05, 13.91], [-13.07, 2.44, 14.16], [-14.87, 1.04, 15.24], [-12.35, 1.13, 18.13], [-14.61, 0.46, 17.66], [-13.01, 3.45, 18.38], [-11.22, 3.91, 7.27], [-9.35, 2.55, 8.18], [-11.22, 0.89, 8.54], [-9.35, 3.47, 10.46], [-11.22, 0.02, 11.09], [-9.35, 1.56, 11.82], [-11.3, 4.11, 13.56], [-9.4, 2.53, 14.18], [-11.21, 1.0, 14.94], [-9.87, 3.65, 16.67], [-9.18, 4.2, 18.93], [-8.76, 1.78, 17.92], [-7.48, 3.91, 7.27], [-5.61, 2.55, 8.18], [-7.48, 0.89, 8.54], [-5.61, 3.47, 10.46], [-7.48, 0.02, 11.09], [-5.61, 1.56, 11.82], [-7.56, 4.1, 13.44], [-5.58, 2.54, 14.09], [-7.52, 0.97, 14.83], [-5.56, 3.24, 16.37], [-7.63, 4.37, 16.7], [-5.95, 0.73, 18.2], [-3.75, 3.91, 7.27], [-1.88, 2.55, 8.18], [-3.74, 0.89, 8.54], [-1.87, 3.47, 10.46], [-3.74, 0.02, 11.09], [-1.87, 1.56, 11.82], [-3.61, 4.1, 13.49], [-1.83, 2.47, 14.12], [-3.69, 1.0, 14.87], [-1.88, 3.95, 17.63], [-4.01, 4.88, 16.99], [-3.08, 1.61, 18.44], [-0.01, 3.91, 7.27], [-16.83, 2.55, 8.18], [-0.01, 0.89, 8.54], [-16.82, 3.47, 10.46], [-0.01, 0.02, 11.09], [-16.82, 1.56, 11.82], [-18.64, 4.05, 13.78], [-16.77, 2.43, 14.24], [-0.01, 1.05, 15.06], [-16.57, 4.13, 17.67], [-0.05, 0.31, 17.36], [-17.28, 1.81, 18.39], [-1.12, 0.73, 31.13], [-0.1, 4.08, 30.83], [-2.13, 2.39, 30.83], [-18.67, 1.56, 29.43], [-2.25, 4.91, 29.43], [-17.47, 3.24, 29.43], [-17.47, 0.73, 27.91], [-2.25, 2.41, 27.89], [-18.66, 4.06, 27.88], [-2.32, 4.91, 26.35], [-18.6, 1.56, 26.35], [-1.12, 3.23, 26.31], [-1.11, 0.73, 24.82], [-18.6, 4.06, 24.8], [-2.31, 2.4, 24.79], [-18.64, 1.54, 23.24], [-2.24, 4.91, 23.23], [-17.46, 3.23, 23.27], [-17.37, 0.69, 21.65], [-2.26, 2.41, 21.73], [-18.65, 4.05, 21.76], [-2.1, 4.91, 20.05], [-0.04, 1.54, 20.31], [-1.06, 3.23, 20.19], [-5.79, 0.73, 31.13], [-4.77, 4.08, 30.83], [-6.81, 2.39, 30.83], [-4.65, 1.56, 29.43], [-6.92, 4.91, 29.43], [-3.45, 3.24, 29.43], [-3.45, 0.73, 27.91], [-6.93, 2.41, 27.89], [-4.65, 4.06, 27.88], [-6.99, 4.91, 26.35], [-4.59, 1.56, 26.35], [-5.79, 3.23, 26.31], [-5.78, 0.73, 24.82], [-4.58, 4.05, 24.79], [-6.98, 2.4, 24.8], [-4.63, 1.54, 23.24], [-6.92, 4.9, 23.26], [-3.44, 3.23, 23.25], [-3.38, 0.68, 21.63], [-6.94, 2.37, 21.77], [-4.64, 4.05, 21.73], [-6.88, 4.83, 20.29], [-4.71, 1.55, 20.28], [-5.81, 3.19, 20.17], [-10.46, 0.73, 31.13], [-9.45, 4.08, 30.83], [-11.48, 2.39, 30.83], [-9.32, 1.56, 29.43], [-11.59, 4.91, 29.43], [-8.12, 3.24, 29.43], [-8.12, 0.73, 27.91], [-11.6, 2.41, 27.89], [-9.32, 4.06, 27.88], [-11.66, 4.91, 26.35], [-9.26, 1.56, 26.35], [-10.46, 3.23, 26.31], [-10.48, 0.73, 24.83], [-9.27, 4.06, 24.79], [-11.66, 2.41, 24.79], [-9.33, 1.55, 23.27], [-11.61, 4.93, 23.23], [-8.15, 3.23, 23.25], [-8.15, 0.72, 21.72], [-11.62, 2.4, 21.78], [-9.33, 4.03, 21.69], [-11.62, 4.81, 20.21], [-9.41, 1.54, 20.24], [-10.53, 3.17, 20.13], [-15.13, 0.73, 31.13], [-14.12, 4.08, 30.83], [-16.15, 2.39, 30.83], [-14.0, 1.56, 29.43], [-16.26, 4.91, 29.43], [-12.8, 3.24, 29.43], [-12.8, 0.73, 27.91], [-16.27, 2.41, 27.89], [-13.99, 4.06, 27.88], [-16.33, 4.91, 26.35], [-13.93, 1.56, 26.35], [-15.13, 3.23, 26.31], [-15.12, 0.74, 24.83], [-13.93, 4.07, 24.81], [-16.33, 2.41, 24.82], [-14.01, 1.57, 23.23], [-16.27, 4.92, 23.27], [-12.81, 3.25, 23.26], [-12.85, 0.77, 21.63], [-16.25, 2.43, 21.78], [-14.02, 4.11, 21.77], [-16.13, 0.05, 20.01], [-14.01, 1.75, 20.13], [-15.22, 3.32, 20.23]], "relaxed_positions_A": [[-14.96, 3.91, 7.27], [-13.09, 2.55, 8.18], [-14.95, 0.89, 8.54], [-13.09, 3.47, 10.46], [-14.96, 0.02, 11.09], [-13.08, 1.56, 11.82], [-14.96, 4.06, 13.92], [-13.1, 2.48, 14.13], [-14.88, 1.08, 15.24], [-12.3, 1.1, 18.18], [-14.61, 0.53, 17.67], [-12.99, 3.4, 18.44], [-11.22, 3.91, 7.27], [-9.35, 2.55, 8.18], [-11.22, 0.89, 8.54], [-9.35, 3.47, 10.46], [-11.22, 0.02, 11.09], [-9.35, 1.56, 11.82], [-11.3, 4.12, 13.57], [-9.4, 2.53, 14.16], [-11.24, 1.03, 14.93], [-9.9, 3.65, 16.67], [-9.15, 4.14, 18.98], [-8.72, 1.84, 17.94], [-7.48, 3.91, 7.27], [-5.61, 2.55, 8.18], [-7.48, 0.89, 8.54], [-5.61, 3.47, 10.46], [-7.48, 0.02, 11.09], [-5.61, 1.56, 11.82], [-7.56, 4.09, 13.43], [-5.58, 2.55, 14.05], [-7.53, 0.96, 14.84], [-5.58, 3.19, 16.36], [-7.64, 4.27, 16.58], [-6.01, 0.7, 18.2], [-3.75, 3.91, 7.27], [-1.88, 2.55, 8.18], [-3.74, 0.89, 8.54], [-1.87, 3.47, 10.46], [-3.74, 0.02, 11.09], [-1.87, 1.56, 11.82], [-3.59, 4.09, 13.49], [-1.83, 2.44, 14.13], [-3.72, 0.99, 14.85], [-1.91, 3.85, 17.63], [-4.02, 4.83, 16.96], [-3.16, 1.54, 18.42], [-0.01, 3.91, 7.27], [-16.83, 2.55, 8.18], [-0.01, 0.89, 8.54], [-16.82, 3.47, 10.46], [-0.01, 0.02, 11.09], [-16.82, 1.56, 11.82], [-18.66, 4.03, 13.84], [-16.81, 2.42, 14.23], [-0.04, 1.02, 15.15], [-16.5, 4.11, 17.64], [-0.12, 0.26, 17.55], [-17.31, 1.78, 18.42], [-1.12, 0.71, 31.17], [-0.1, 4.06, 30.87], [-2.13, 2.37, 30.87], [-18.67, 1.54, 29.47], [-2.25, 4.89, 29.47], [-17.47, 3.22, 29.47], [-17.47, 0.72, 27.95], [-2.25, 2.39, 27.92], [-18.66, 4.04, 27.92], [-2.32, 4.89, 26.39], [-18.6, 1.54, 26.39], [-1.12, 3.22, 26.35], [-1.11, 0.71, 24.85], [-18.61, 4.05, 24.84], [-2.3, 2.38, 24.84], [-18.66, 1.54, 23.27], [-2.24, 4.88, 23.25], [-17.47, 3.22, 23.32], [-17.36, 0.68, 21.65], [-2.24, 2.38, 21.8], [-18.65, 4.05, 21.81], [-2.08, 4.88, 20.05], [-0.05, 1.5, 20.33], [-1.07, 3.19, 20.23], [-5.79, 0.71, 31.17], [-4.77, 4.06, 30.87], [-6.81, 2.37, 30.87], [-4.65, 1.54, 29.47], [-6.92, 4.89, 29.47], [-3.45, 3.22, 29.47], [-3.45, 0.72, 27.95], [-6.93, 2.39, 27.92], [-4.65, 4.04, 27.92], [-6.99, 4.89, 26.39], [-4.58, 1.54, 26.39], [-5.79, 3.22, 26.35], [-5.77, 0.71, 24.86], [-4.59, 4.05, 24.83], [-6.98, 2.37, 24.84], [-4.64, 1.53, 23.25], [-6.92, 4.88, 23.3], [-3.45, 3.21, 23.3], [-3.36, 0.67, 21.64], [-6.94, 2.37, 21.82], [-4.63, 4.05, 21.79], [-6.87, 4.84, 20.32], [-4.72, 1.55, 20.31], [-5.8, 3.2, 20.19], [-10.46, 0.71, 31.17], [-9.44, 4.06, 30.87], [-11.48, 2.37, 30.87], [-9.32, 1.54, 29.47], [-11.59, 4.89, 29.47], [-8.12, 3.22, 29.47], [-8.12, 0.72, 27.95], [-11.6, 2.39, 27.92], [-9.32, 4.04, 27.92], [-11.66, 4.89, 26.39], [-9.26, 1.54, 26.39], [-10.46, 3.22, 26.35], [-10.47, 0.71, 24.86], [-9.27, 4.05, 24.84], [-11.66, 2.37, 24.84], [-9.33, 1.54, 23.29], [-11.6, 4.88, 23.25], [-8.14, 3.21, 23.31], [-8.14, 0.71, 21.75], [-11.6, 2.36, 21.84], [-9.32, 4.03, 21.75], [-11.6, 4.79, 20.23], [-9.41, 1.5, 20.27], [-10.5, 3.16, 20.18], [-15.13, 0.71, 31.17], [-14.12, 4.06, 30.87], [-16.15, 2.37, 30.87], [-14.0, 1.54, 29.47], [-16.26, 4.89, 29.47], [-12.8, 3.22, 29.47], [-12.8, 0.72, 27.95], [-16.27, 2.39, 27.92], [-13.99, 4.04, 27.92], [-16.33, 4.89, 26.39], [-13.93, 1.54, 26.39], [-15.13, 3.22, 26.35], [-15.12, 0.72, 24.86], [-13.93, 4.07, 24.85], [-16.32, 2.38, 24.85], [-14.01, 1.57, 23.25], [-16.28, 4.91, 23.29], [-12.81, 3.23, 23.3], [-12.83, 0.75, 21.67], [-16.25, 2.42, 21.84], [-14.02, 4.1, 21.81], [-16.11, 0.02, 20.03], [-14.01, 1.7, 20.17], [-15.22, 3.27, 20.25]], "largest_force_eV_per_A": 0.049}, "notes_on_the_results": {"warnings": ["The joined cell has rearranged, moving an atom of Se in CuSe₂ by 3.2 Å, and another search could end elsewhere."]}, "run_times": ["structure search with the learned potential PET-MAD and D3 (156 atoms): 317 s on 16 vCPUs (AMD EPYC).", "r²SCAN+rVV10 relaxation of a slab in our DFT code, 5 runs (60 to 156 atoms): 111 to 1,815 s each on 16 vCPUs (AMD EPYC, Intel Xeon).", "r²SCAN+rVV10 single point of a slab in our DFT code, 5 runs (60 to 156 atoms): 79 to 555 s each on 16 vCPUs (Intel Xeon)."]}